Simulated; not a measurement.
{"formula": "BaCa14Mg", "space_group": "Amm2", "property": "surface energy and work function", "of": {"face": "(0 1 1)", "terminations": ["4 Ca, with Ca3Mg at 1.11 Å beneath it as cut", "BaCa3, with 4 Ca at 1.13 Å beneath it as cut"]}, "method": {"name": "r²SCAN on a slab", "program": "dft", "known_error": "In our r²SCAN tests on four faces of Fe and Ni, work functions were 0.25 to 1.0 eV too low, and Fe's mean surface energy matched measurement; other magnets' are untested."}, "notes": ["The slab was started in the crystal's magnetic order, and no other was tried at the face.", "The surface stress is rough: in our test on one face of a metal, it went from 0.8 to 1.9 N/m with the mesh and the thickness.", "The cut breaks 18.8 Ca–Ca (3.87 to 4.05 Å), 3.0 Ba–Ca (3.95 to 3.97 Å), 1.0 Ba–Mg (3.92 Å) and 1.0 Ca–Mg (4.01 Å) bonds per nm², for the two new faces together.", "The slab's two sides differ, so its energy and stress are their means, and any pair of numbers is in the order of the terminations.", "The slab is bare and stoichiometric. A learned potential (PET-OMat) chose its cut and starting positions, from which r²SCAN relaxed it, with its middle held. A reconstruction may have been missed, and no other thickness was tried."], "caution": "The crystal's structure or ground state is in some doubt; see the notes after the results.", "values": {"mean_surface_energy_J_per_m2": 0.48, "work_function_eV": [2.86, 2.67], "mean_tensile_surface_stress_averaged_over_directions_N_per_m": 0.1, "outer_atoms_move_out_from_slab_middle_A": [{"Ca": -0.13}, {"Ca": {"least": -0.33, "greatest": -0.09}, "Ba": 0.34}]}, "structure": {"cell": {"a": 12.859, "b": 7.838, "c": 13.645}, "sites": [["Ba", "2a", 0, 0, 0], ["Ca", "2b", 0.5, 0, 0.0047], ["Ca", "2b", 0.5, 0, 0.5032], ["Ca", "4c", 0.2393, 0, 0.3407], ["Ca", "4c", 0.2576, 0, 0.8363], ["Ca", "4d", 0, 0.2447, 0.7515], ["Ca", "4e", 0.5, 0.2471, 0.2532], ["Ca", "8f", 0.2484, 0.2458, 0.5879], ["Mg", "2a", 0, 0, 0.5064]], "relaxed_in": "r²SCAN", "starting_structure": "a calculated one from the Alexandria database", "slab": {"atoms": 32, "thickness_A": 13.6, "surface_cell": {"a": 7.87, "b": 12.86, "gamma": 90.0}}}, "ground_state": {"method": "r²SCAN", "program": "dft", "energy_above_hull_meV_per_atom": 26, "magnetic_order": "ferromagnetic"}, "notes_on_the_results": {"notes": ["Another cut of this face gives 0.5 J/m², as the mean of its two sides.", "The remaining notes are on the crystal's structure and ground state.", "DFT often gives a metal weak moments that the real one lacks, so this one's may not be real."]}, "run_times": {"this_property": ["The learned potential PET-OMat, first guess at the structure, which DFT may not use (16 atoms): 9 s on 4 vCPUs (Intel Xeon).", "The learned potential PET-OMat, screening and relaxations of candidate slabs, 3 runs (at most 96 atoms): from 33 s (1 face) to 4.3 min (12 faces) on 16 vCPUs, summing to 5.7 min.", "r²SCAN relaxation in a fixed cell, 7 runs (spin-polarised, cell with vacuum): from 1.8 min (16 atoms, 25 k-points, 4 steps) to 16 min (32 atoms, 15 k-points, 5 steps) on 16 vCPUs, summing to 46 min.", "r²SCAN single point, 9 runs (spin-polarised): from 1.8 min (16 atoms, 49 k-points, cell with vacuum) to 21 min (32 atoms, 35 k-points, cell with vacuum) on 16 vCPUs, summing to 56 min.", "Together these used 29 vCPU-hours.", "These runs were for 6 cuts of its faces together."]}}